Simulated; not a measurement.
{"step": "Ir(CH2CHCH2)(CH2CHCH)* → Ir(CH2CHCH2)* + CH2CHCH*", "face": "Ir(100)", "about": "Part of a network of reactions for the thermal atomic layer deposition of Ir on itself. The slab was cut from the crystal at rev-vdW-DF2's lattice (a = 3.859 Å), and is 7.7 Å thick, with its lowest 60% of atoms held. In rev-vdW-DF2 its surface energy is 22% above that of the lowest face that was tried, (111). In rev-vdW-DF2's tests of this slab with Cl, CO and an adatom, a finer k-mesh than the energies' moved an energy of adsorption by up to 0.009 eV (0.5%), a wider cell (where the site was the same) by 0.02 eV (0.9%), and more held layers by 0.06 eV (3.3%), where the percentages are of those energies' mean size. This face is as it was cut. A real clean Ir(100) takes on a denser, nearly hexagonal top layer, which many adsorbates undo, and which wasn't calculated.", "method": "Plane-wave PAW DFT in our DFT code. rev-vdW-DF2 made the structures and vibrations, from starts that learned potentials proposed, and r²SCAN+rVV10, optB88-vdW and RPBE are single points on those structures. optB88-vdW is close kin to rev-vdW-DF2, so their agreement shows little, and RPBE has no dispersion, so it binds large fragments too weakly. A star marks what is adsorbed. Each fragment is alone in its cell on a clean face, where a film that grows is crowded and rough. Energies are electronic, with no zero-point energy unless they say so. The slab is Ir80, with its lowest 48 atoms held, in a cell of 1.19 nm² by 25 Å, with a dipole correction. Its k-mesh is 2×2 shifted for structures and 3×3 shifted for energies, which are extrapolated from a Gaussian smearing of 0.2 eV. Each energy had a search for lower electronic states. rev-vdW-DF2's also tested for a magnet, and the other methods have spin only where it found one. Wavenumbers are with the slab held still, so by the reduced mass the stretch of a bond to one of its atoms is too low, by up to about half where that atom is much the lighter. Reactants and products are each at their lowest found, and apart, from runs that aren't among those timed here. Atoms count as bonded within 1.22 times the sum of their covalent radii plus 0.1 Å, and hollows of different stacking aren't told apart.", "search": "The learned potential PET-MAD began 32 scans, and refined the lowest, which it also tried at 24 other places. Another learned potential climbed from 32 copies of the lowest tops. DFT tried 3 of the lowest paths, and a lower one may exist. Moves between sites and conformers are taken to be faster than the step. One calculator jumped between all these structures, which is the likely cause of any warning on its trajectory's energy.", "known_errors": ["Against 15 barriers of small molecules on Ru, Rh, Ir and NiAl, derived from measurements (three are those of functionals that match molecular beams, one of them RPBE), the mean absolute error was 0.41 eV (46% of the mean size) in rev-vdW-DF2, 0.50 (55%) in r²SCAN+rVV10, 0.35 (39%) in optB88-vdW and 0.16 (18%) in RPBE. On average rev-vdW-DF2 put the 7 from the gas 0.56 eV (77%) too low, the 5 splittings on the surface 0.29 eV (31%) too low and the 3 recombinations 0.28 eV (22%) too high. In rev-vdW-DF2, 29 differences between them of over 0.2 eV (0.87 on average) were 58% off, and 86% had the right sign. So rev-vdW-DF2 missed our pass mark (0.2 eV and 25%, with differences under 50% off and 85% right in sign). RPBE met it. Trends between faces are barely tested. No measured case had a halogen, a precursor or a large ligand, or was on Mo or a silicide.", "In all 26 whole reactions that were checked against tabulated enthalpies (of metal halides, carbonyls and RuO₄), all four methods put the way from the gaseous precursor to the film too far uphill, by a mean 1.6 to 1.9 eV a molecule (47% to 57% of the mean size). Their spread doesn't show this error, and how it's shared among the steps is unknown.", "A random 162 steps were searched again on PET-MAD alone, about three times as hard and from another seed. In rev-vdW-DF2 its top was over 0.1 eV lower (about 14% of a typical barrier) in 24, and that much higher in 11. Only 10 of the lower ones were converged saddles that lead to the products, and those were at most 0.5 eV lower.", "As a test of the program alone, VASP made r²SCAN+rVV10 single points on the same structures for 1099 steps of smaller fragments without spin. Its barriers differed from our DFT code's by a mean 0.004 eV (0.6% of their mean size), and by at most 0.03."], "outcome": "The top is a saddle that was converged on DFT's forces, with a negative curvature along its mode. DFT relaxations from its two sides gave the structures before and after it. Those could stop at 0.05 eV/Å, so either may be a shelf and no true minimum.", "top_above_the_reactants_eV": {"rev-vdW-DF2": 0.4, "r²SCAN+rVV10": 0.4, "optB88-vdW": 0.38, "RPBE": 0.36, "range": "0.04 eV, 10% of their mean size (0.02 eV without RPBE)"}, "reaction_energy_eV": {"rev-vdW-DF2": -0.19, "r²SCAN+rVV10": -0.32, "optB88-vdW": -0.12, "RPBE": 0.05, "range": "0.37 eV, 218% of their mean size (0.20 eV without RPBE)", "signs": "differ, but only by RPBE's"}, "rates": {"about": "By transition-state theory, at kT/h over the highest in free energy of the top and the two sides, with no tunnelling, diffusion or count of equivalent paths. Where two fragments meet, a constant is per site, and is to be multiplied by both coverages. The adsorbate's atoms vibrate harmonically on a rigid slab, with imaginary modes and those under 50 cm⁻¹ raised to that, which understates the entropy of what is loosely bound.", "°C": [200, 300, 400], "forward": {"rev-vdW-DF2_zero_point_change_to_the_top_eV": -0.02, "rev-vdW-DF2_prefactor_over_the_top_at_300_°C_per_s": "9.8e+12", "log10_rate_constant_per_s": {"rev-vdW-DF2": [8.9, 9.7, 10.2], "r²SCAN+rVV10": [8.9, 9.6, 10.2], "optB88-vdW": [9.1, 9.8, 10.3], "RPBE": [9.3, 10.0, 10.5], "range": [0.4, 0.4, 0.3], "range_without_RPBE": [0.2, 0.2, 0.1]}}, "backward": {"rev-vdW-DF2_zero_point_change_to_the_top_eV": 0.07, "rev-vdW-DF2_prefactor_over_the_top_at_300_°C_per_s": "3.2e+13", "log10_rate_constant_per_s": {"rev-vdW-DF2": [6.5, 7.7, 8.6], "r²SCAN+rVV10": [5.0, 6.5, 7.6], "optB88-vdW": [7.4, 8.5, 9.3], "RPBE": [9.5, 10.2, 10.7], "range": [4.5, 3.7, 3.1], "range_without_RPBE": [2.4, 2.0, 1.7]}}}, "in_rev-vdW-DF2": {"apart": {"Ir(CH2CHCH2)(CH2CHCH)*": "Ir to 4 Ir; C to 1 Ir (×3)", "Ir(CH2CHCH2)*": "Ir to 4 Ir; C to 1 Ir (×2)", "CH2CHCH*": "C to 2 Ir (×2); C to 1 Ir; H to 1 Ir"}, "along_the_path": {"before": {"eV_against_the_top_on_the_structures_mesh": -0.39, "parting_Ir1–C10_Å": 2.09, "bonded": "Ir to 4 Ir; C to 1 Ir (×3)"}, "top": {"eV_against_the_top_on_the_structures_mesh": 0.0, "parting_Ir1–C10_Å": 2.65, "bonded": "Ir to 4 Ir; C to 2 Ir; C to 1 Ir (×2)"}, "after": {"eV_against_the_top_on_the_structures_mesh": -0.19, "parting_Ir1–C10_Å": 3.29, "bonded": "Ir to 4 Ir; C to 2 Ir; C to 1 Ir (×2)"}}, "at_the_top": {"bonds_to_the_slab_Å": {"Ir1–Ir(s)": [2.6, 2.6, 2.71, 2.76], "C10–Ir(s)": [2.04, 2.38], "C12–Ir(s)": [2.23], "C14–Ir(s)": [2.11]}, "own_bonds_Å": {"Ir1–C2": 2.18, "Ir1–C5": 2.15, "C2–C5": 1.42, "Ir1–C7": 2.14, "C5–C7": 1.43, "C10–C12": 1.44, "C12–C14": 1.48}, "bader_charge_e": -0.1, "bader_charges_e": {"Ir1": 0.2, "C2": -0.11, "C5": -0.07, "C7": -0.12, "C10": -0.25, "C12": -0.08, "C14": -0.11}, "work_function_eV": {"clean": 5.81, "with_it": 4.57}, "d_band_centre_of_the_bonded_atoms_when_clean_eV": -2.02, "largest_move_of_a_slab_atom_Å": 0.11, "wavenumbers_cm-1": "198i 61 66 83 111 115 133 144 191 360 371 379 400 454 516 530 550 699 724 753 793 885 893 909 918 928 950 999 1023 1052 1165 1168 1196 1202 1330 1366 1380 1443 1450 2949 2970 2991 2997 3002 3016 3067 3089 3100", "structure_Å": "Ir1 0.00 0.00 1.87; C2 0.74 1.65 3.10; H3 -0.19 2.08 3.49; H4 1.44 2.37 2.69; C5 1.22 0.40 3.60; H6 2.28 0.13 3.51; C7 0.21 -0.55 3.93; H8 -0.71 -0.21 4.41; H9 0.50 -1.58 4.16; C10 -1.30 -2.31 1.79; H11 -2.20 -2.18 2.40; C12 -0.56 -3.51 2.12; H13 -1.08 -4.17 2.84; C14 0.91 -3.69 2.08; H15 1.49 -2.82 2.43; H16 1.23 -4.60 2.60; Ir(s) -1.42 -1.23 0.07; Ir(s) -1.37 1.47 0.06; Ir(s) 1.39 -1.21 0.03; Ir(s) 1.39 1.51 0.03; Ir(s) -1.39 -3.99 0.11; Ir(s) 1.36 -3.97 0.04"}}, "run_times": ["a search for a fragment's poses with the learned potential PET-MAD (96 atoms): 1,137 s on 16 vCPUs (Intel Xeon).", "a search for a step's saddles with the learned potential PET-MAD (96 atoms): 882 s on 16 vCPUs (AMD EPYC).", "rev-vdW-DF2 search for a saddle and its ends in our DFT code, with the learned potential PET-MAD choosing the steps, 2 runs (96 atoms): 703 to 830 s each on 16 vCPUs (AMD EPYC, Intel Xeon).", "rev-vdW-DF2 relaxation of a slab in our DFT code (80 atoms): 58 s on 16 vCPUs (Intel Xeon).", "rev-vdW-DF2 single point on a slab in our DFT code, with a search for lower electronic states, 3 runs (80 to 96 atoms): 29 to 1,305 s each on 16 vCPUs (AMD EPYC, Intel Xeon).", "r²SCAN+rVV10 single point on a slab in our DFT code, with a search for lower electronic states, 2 runs (80 to 96 atoms): 193 to 557 s each on 16 vCPUs (AMD EPYC, Intel Xeon).", "optB88-vdW single point on a slab in our DFT code, with a search for lower electronic states, 2 runs (80 to 96 atoms): 49 to 341 s each on 16 vCPUs (AMD EPYC, Intel Xeon).", "RPBE single point on a slab in our DFT code, with a search for lower electronic states, 2 runs (80 to 96 atoms): 50 to 56 s each on 16 vCPUs (AMD EPYC).", "searches for saddles and their ends with a learned potential, and not DFT (96 atoms): 16 s on one shared H100.", "rev-vdW-DF2 force constants of an adsorbate by finite differences in our DFT code, 3 runs (96 atoms): 819 to 1,244 s each on 16 vCPUs (AMD EPYC, Intel Xeon)."]}